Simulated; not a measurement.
{"formula": "LaZnInTe3", "space_group": "Cmcm", "property": "effective masses", "method": {"name": "r²SCAN+rVV10 without spin–orbit coupling or phonons, as the bare bands' conductivity masses, averaged over each edge's carriers at 300 K", "program": "The DFT code and BoltzTraP2 26.3.1", "known_error": "In our tests against HSE06 with spin–orbit coupling, r²SCAN's mean masses were 8% off for the electrons of 12 semiconductors and 13% off for the holes of nine, which were mostly too light."}, "notes": ["A carrier's mass is the harmonic mean over directions.", "The distance to the next band is the least at one k-point, among the states within 0.1 eV of the edge.", "Spin–orbit coupling on its heavy atoms can change the masses markedly.", "Coordinates of k are in the reciprocal axes of the conventional cell.", "The remaining notes are on the crystal's structure and ground state.", "The gap in r²SCAN+rVV10 is typically 20 to 30% too narrow, by our tests."], "values": {"electron_mass_mₑ": 0.65, "electron_masses_by_direction_mₑ": {"along a": 0.28, "along b": 1.6, "along c": 2.7}, "electron_density_of_states_mass_mₑ": 0.99, "effective_density_of_conduction_states_at_300_K_per_cm3": 2.5e+19, "conduction_bottom_at": "zone-boundary point k = (0, 1, 0)", "distance_to_the_next_conduction_band_eV": 0.0, "hole_mass_mₑ": 0.45, "hole_masses_by_direction_mₑ": {"along a": 0.34, "along b": 0.4, "along c": 0.85}, "hole_density_of_states_mass_mₑ": 0.73, "effective_density_of_valence_states_at_300_K_per_cm3": 1.6e+19, "valence_top_at": "near k = (0, 0.57, 0)", "distance_to_the_next_valence_band_eV": 0.45}, "structure": {"cell": {"a": 4.44, "b": 14.954, "c": 11.985}, "sites": [["La", "4a", 0, 0, 0], ["Zn", "4c", 0, 0.4656, 0.25], ["In", "4c", 0, 0.7557, 0.25], ["Te", "4c", 0, 0.0757, 0.25], ["Te", "8f", 0, 0.3575, 0.0742]], "relaxed_in": "r²SCAN+rVV10", "starting_structure": "a calculated one from the Open Quantum Materials Database"}, "ground_state": {"method": "r²SCAN+rVV10", "program": "dft", "energy_above_hull_meV_per_atom": 107, "magnetic_order": "none"}, "run_times": {"this_property": ["r²SCAN+rVV10 single point with band energies, 6 runs (12 atoms, 24 k-points): from 9 s (bands at 34 k-points) to 37 s (bands at 320 k-points) on 16 vCPUs, summing to 2.1 min.", "BoltzTraP2, band interpolation and Boltzmann transport (12 atoms, 5 bands, 661 irreducible k-points): 20 s on 4 vCPUs (AMD EPYC).", "Together these used 35 vCPU-minutes."]}}